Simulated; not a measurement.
{"formula": "AgSbTe2", "space_group": "R-3m", "property": "phonon-limited electrical resistivity", "method": {"name": "An attempt at harmonic phonons and their coupling to the electrons by linear response in r²SCAN, without spin–orbit coupling, and then at the Boltzmann equation, whose result our own script scales to the converged plasma energy", "program": "dft", "known_error": "In our tests, several metals that have been made had an imaginary phonon in PBEsol, and of the 48 that didn't, three had one in r²SCAN."}, "notes": ["The second relaxation and the linear response have no dispersion forces.", "The remaining notes are on the crystal's structure and ground state.", "r²SCAN+rVV10 puts Cu's and Ag's filled d levels too high, so such a compound's gap is typically 0.6 to 1.1 eV too narrow, and can close."], "caution": "Some of these results are doubtful; see the notes after them.", "structure": {"cell": {"a": 4.314, "c": 20.698}, "sites": [["Ag", "3a", 0, 0, 0], ["Sb", "3b", 0, 0, 0.5], ["Te", "6c", 0, 0, 0.2541]], "relaxed_in": "r²SCAN+rVV10", "starting_structure": "a calculated one from the Materials Project"}, "values": {"resistivity_300K_microohm_cm": null}, "ground_state": {"method": "r²SCAN+rVV10", "program": "dft", "energy_above_hull_meV_per_atom": 11, "magnetic_order": "none"}, "notes_on_the_results": {"notes": ["No value is given. In r²SCAN it has an imaginary harmonic phonon, of 5.0i meV at q = (0, 0, 1.5) in the reciprocal axes of the cell that is given. The crystal may distort, or be held by its atoms' own motion, or the functional may be wrong. Over the two modes of that frequency, Te has 92% of the atoms' mean square displacement. That displacement is 100% in the plane of a and b. Of the mean square motion between Te and its nearest neighbours (Sb and Ag), 33% is along the bonds and the rest across them. There were 3 runs, in which the phonons' mesh, the k-points and the Fermi surface's mesh stood for supercells of the following widths. At 12, 37 and 98 Å, some phonons came out imaginary between the calculated wavevectors, and λ was 0.39. At 14, 29 and 115 Å, some phonons came out imaginary between the calculated wavevectors, and λ was 0.70. At 17, 34 and 103 Å, a calculated phonon was imaginary, at 5.0i meV. The last run that gave numbers is the one at 14, 29 and 115 Å.", "The run's numbers follow all the same. They may be far off.", "The DFT code relaxed the crystal again in r²SCAN, where its volume is 2.0% larger. Linear response gave its harmonic phonons and their coupling to the electrons, on a mesh that stands for a supercell 14 Å wide. The electrons' smearing of 0.4 eV, with which the phonons were calculated, can hide a weak charge-density wave. For the sums over the Fermi surface, the phonons and their coupling were interpolated onto a much denser mesh.", "By the Boltzmann equation, phonons give a perfect crystal 136 μΩ cm at 300 K, as the inverse of its mean conductivity. It is 133 in the plane of a and b, and 142 along c.", "Carriers, in r²SCAN: a plasma energy of 2.33 eV, 0.25 states per eV per atom at the Fermi level, and a root mean square speed of 0.48 × 10⁶ m/s. The plasma energy is a root mean square over directions. It is 2.34 in the plane of a and b, and 2.32 along c.", "Scattering: λ = 0.70, and λ_tr = 0.90 with each collision counted by how much it turns the current. Half of λ_tr comes from phonons under 5.7 meV. The lifetime, by Drude's formula, is 6.63 fs.", "In μΩ cm, the resistivity is 1207 λ_tr over the square of the plasma energy in eV, times 0.99 for how fully 300 K excites the phonons, and times 0.68 for the rest: the current favours the states that scatter least, and the bands change within kT of the Fermi level. With only the temperature and the phonons' excitation changed, as in Ziman's formula, it rises by 0.337% per K at 300 K, and falls to 32.0 μΩ cm at 77 K, where that formula errs high. Half of the resistivity at 77 K comes from phonons under 5.5 meV.", "The mean free path, weighted by the current, is 4.83 nm. A square wire 8 nm wide along the best of three directions at right angles would have 198 μΩ cm, if its walls scatter every electron diffusely. Wires in other directions may differ: in our two tests on cubic metals, they gave up to 7% more in NiAl, and about twice as much in ReO₃.", "By Drude's formula, the resistivity is scaled from the plasma energy on the Fermi surface's mesh to the converged one. The mean free path isn't scaled, and its change with the mesh isn't given. With an eighth of the points on the mesh for the Fermi surface, the resistivity comes out within 1%, and the wire's differs by under 1%. The full mesh's density of states is within 3% of the converged one. These numbers are from the run at 14, 29 and 115 Å. At q = (0, 0, 1.5) and q = (0.5, 0, 0.5) in the reciprocal axes of the cell that is given, where a distortion would double the primitive cell, the phonons are merely interpolated, so an instability there could be missed. The usual correction of the interpolated phonons, from a finer mesh of k-points, couldn't be had, so they are interpolated plainly, which can put λ a fifth or more off."]}, "run_times": {"this_property": ["r²SCAN single point (4 atoms, 108 k-points): 5 s on 4 vCPUs (AMD EPYC).", "r²SCAN relaxation (4 atoms, 392 k-points, 5 steps): 14 s on 4 vCPUs (AMD EPYC).", "r²SCAN relaxation (4 atoms, 2,048 k-points, 3 steps): 10 s on 16 vCPUs (AMD EPYC).", "r²SCAN DFPT electron–phonon coupling with its ground state, Boltzmann resistivity and Eliashberg equations (4 atoms, 432 k-points, 16-point q-mesh, 8,192-point fine k- and q-mesh): 3.8 min on 60 vCPUs (Intel Xeon).", "r²SCAN DFPT electron–phonon coupling with its ground state, Boltzmann resistivity and Eliashberg equations (4 atoms, 200 k-points, 25-point q-mesh, 12,800-point fine k- and q-mesh): 27 min on 16 vCPUs (AMD EPYC).", "r²SCAN DFPT electron–phonon coupling with its ground state, Boltzmann resistivity and Eliashberg equations, stopped early after an imaginary phonon (4 atoms, 256 k-points, 32-point q-mesh): 61 s on 60 vCPUs (Intel Xeon).", "Together these used 12 vCPU-hours."]}}